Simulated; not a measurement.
{"formula": "SrAu2Te2", "space_group": "P-3m1", "property": "one free layer's structure and bands, and the energy to peel it off the crystal", "method": {"name": "r²SCAN+rVV10", "program": "dft", "known_error": "In our tests its exfoliation energies lay within the wide scatter of measurements for three crystals and 35% under the one measurement for a fourth, and of gapless layers only graphene has been compared, whose work function it put 0.3 eV too low."}, "notes": ["The layer's values leave out spin–orbit coupling.", "The layer was relaxed with about 14 Å of vacuum between its images, keeping its symmetry, and wasn't tested for distortions or unstable vibrations. Its cell is converged to about 0.3% by its stress, with any steps made between relaxations in fixed cells.", "The space group and the ground state are the bulk crystal's, as are the sizes of the errors in the later notes, though their warnings about the method hold for the layer too."], "caution": "Some of these results are doubtful; see the notes after them.", "structure": {"free_layer": {"layer_group_in_its_standard_setting": "p-3m1", "cell": {"a": 4.64, "b": 4.64, "gamma": 120.0}, "columns": ["element", "x", "y", "height_Å"], "atoms": [["Sr", 0.0, 0.0, 0.0], ["Au", 0.3333, 0.6667, -1.972], ["Au", 0.6667, 0.3333, 1.972], ["Te", 0.6667, 0.3333, -2.278], ["Te", 0.3333, 0.6667, 2.278]], "relaxed_in": "r²SCAN+rVV10"}, "bulk_crystal": {"cell": {"a": 4.667, "c": 7.799}, "sites": [["Sr", "1a", 0, 0, 0], ["Au", "2d", "1/3", "2/3", 0.2569], ["Te", "2d", "1/3", "2/3", 0.7161]], "relaxed_in": "r²SCAN+rVV10", "starting_structure": "a calculated one from the Alexandria database"}}, "values": {"exfoliation_energy_meV_per_Å2": 21.2, "exfoliation_energy_meV_per_atom": 80, "exfoliation_energy_from_a_better_stacking_meV_per_Å2": 24.9, "layer_band_gap_eV": 0.0, "layer_work_function_eV": 4.71, "layer_magnetic_order": "none", "layer_thickness_between_outermost_nuclei_Å": 4.56, "layer_strain_when_freed_percent": -0.6, "layer_spacing_in_the_crystal_Å": 7.8, "shortest_contact_between_layers_Å": 3.58}, "ground_state": {"method": "r²SCAN+rVV10", "program": "dft", "energy_above_hull_meV_per_atom": 121, "magnetic_order": "none"}, "notes_on_the_results": {"notes": ["By an estimate from runs of rigid layers, the crystal would gain 3.7 meV/Å² by sliding its layers to another stacking.", "The layer's bands touch or nearly do, so in this method any gap is under 0.05 eV.", "The shortest contact between the crystal's layers is Au–Te, which may be partly a chemical bond, unlike those in the van der Waals crystals of our tests."]}, "run_times": {"this_property": ["r²SCAN+rVV10 single point, 8 runs (5 atoms): from 9 s (144 k-points, cell with vacuum) to 50 s (1,296 k-points) on 4 vCPUs (AMD EPYC), summing to 3.1 min.", "r²SCAN+rVV10 single point (5 atoms, 1,296 k-points): 25 s on 16 vCPUs (AMD EPYC).", "r²SCAN+rVV10 relaxation in a fixed cell, 3 runs (5 atoms, 144 k-points, cell with vacuum): from 9 s to 10 s (both of those: 4 steps) on 16 vCPUs (AMD EPYC), summing to 29 s.", "r²SCAN+rVV10 single point with band energies, 2 runs (5 atoms, 144 k-points, cell with vacuum): 11 s (bands at 95 k-points) and 12 s (bands at 300 k-points) on 16 vCPUs (AMD EPYC).", "r²SCAN+rVV10 single point with band energies, 3 runs (5 atoms, 144 k-points, cell with vacuum): from 14 s (bands at 8 k-points) to 19 s (bands at 30 k-points) on 4 vCPUs (AMD EPYC), summing to 52 s.", "Together these used 36 vCPU-minutes."]}}